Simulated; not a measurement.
{"formula": "TiIr2Pd", "space_group": "P4/mmm", "property": "electric field gradients and quadrupole couplings", "method": {"name": "r²SCAN", "program": "our DFT code", "known_error": "These runs use's own PAW data, which differ from the ground state's."}, "notes": ["The gradients are for atoms at rest. Vzz is the tensor's principal value of largest size. A coupling is the size of eQVzz/h, for the isotope's tabulated quadrupole moment Q (Stone, IAEA, INDC(NDS)-0833, 2021).", "Spin–orbit coupling is left out, which can move the gradients at and beside Ir. In our tests it moved some heavy elements' by next to nothing, and Bi's in Bi₂Se₃ by over half."], "caution": "Some of these results are doubtful; see the notes after them.", "values": {"sites": {"Ti": {"Vzz_1e21_V_per_m2": -1.39, "asymmetry": 0.0, "isotope": "49Ti", "quadrupole_coupling_size_MHz": 8.27, "highest_NQR_line_MHz": 1.77}, "Ir": {"Vzz_1e21_V_per_m2": 8.5, "asymmetry": 0.44, "Vzz_axis": "along c", "isotope": "191Ir", "quadrupole_coupling_size_MHz": 168, "highest_NQR_line_MHz": 86.5}, "Pd": {"Vzz_1e21_V_per_m2": -1.35, "asymmetry": 0.0, "isotope": "105Pd", "quadrupole_coupling_size_MHz": 21.5, "highest_NQR_line_MHz": 6.45}}}, "structure": {"cell": {"a": 3.892, "c": 3.792}, "sites": [["Ti", "1a", 0, 0, 0], ["Ir", "2e", 0, 0.5, 0.5], ["Pd", "1c", 0.5, 0.5, 0]], "relaxed_in": "r²SCAN", "starting_structure": "a calculated one from the Alexandria database"}, "ground_state": {"method": "r²SCAN", "program": "our DFT code", "energy_above_hull_meV_per_atom": 81, "magnetic_order": "none"}, "notes_on_the_results": {"notes": ["By Löwdin's projections in our DFT code, Ir's d orbitals hold 7.96 electrons, and dxy + dx²−y² − (dxz + dyz)/2 − dz² is −0.08, with z along the axis of Vzz. These counts move charge from anions to cations, so they compare only between sites with like neighbours, and to about 0.03 electron. A positive imbalance makes Vzz more positive, but uneven p orbitals, which aren't counted, often outweigh it.", "The gradient at Pd is what is left of large parts that cancel. In our repeats of gradients over 0.3 × 10²¹ V/m² that passed our other checks, our DFT code's and VASP's sizes differed by over a quarter at 3 of 36 sites of Pd.", "The gradient at Ir is less sure than the known error says.", "At Ti and Pd, a coarser mesh of k-points may change the gradient by up to a quarter, or by 0.04 × 10²¹ V/m² where it is small."]}, "run_times": {"this_property": ["Our DFT code, r²SCAN single point with electric field gradients (4 atoms, 16,800 k-points): 3.1 min on 4 vCPUs (Intel Xeon).", "Our DFT code, r²SCAN single point with electric field gradients on a coarser k-mesh as a check (4 atoms, 6,750 k-points): 65 s on 4 vCPUs (Intel Xeon).", "Our DFT code, r²SCAN single point (4 atoms, 3,456 k-points): 32 s on 4 vCPUs (Intel Xeon).", "Together these used 19 vCPU-minutes."]}}